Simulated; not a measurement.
{"formula": "Mg4Te3Se", "space_group": "R3m", "property": "piezoelectric response", "method": {"name": "r²SCAN+rVV10, from the Berry phases and stresses of strained cells, the Born charges and the vibrations at Γ, at 0 K, with the response to a field in r²SCAN", "program": "dft", "known_error": "In our tests of r²SCAN on three crystals like wurtzite, d₃₃ was 2 to 20% from the measured one, and a soft crystal's coefficients, or those whose electrons' and atoms' parts largely cancel, can be much further off."}, "notes": ["The coefficients are the independent ones of one domain, in Voigt's notation, with x along a and y in the plane of a and b. e is for a held strain, and d for a free crystal. Both change sign in the inverted crystal.", "The values leave out spin–orbit coupling.", "The remaining notes are on the crystal's structure and ground state.", "The gap in r²SCAN+rVV10 is typically 20 to 30% too narrow, by our tests.", "With spin–orbit coupling a gap in r²SCAN+rVV10 is usually too narrow, so it needn't be nearer the real one than the gap without."], "caution": "The crystal's structure or ground state is in some doubt; see the notes after the results.", "structure": {"cell": {"a": 4.46, "c": 43.801}, "sites": [["Mg", "3a", 0, 0, 0], ["Mg", "3a", 0, 0, 0.247], ["Mg", "3a", 0, 0, 0.4941], ["Mg", "3a", 0, 0, 0.741], ["Te", "3a", 0, 0, 0.1835], ["Te", "3a", 0, 0, 0.4305], ["Te", "3a", 0, 0, 0.9364], ["Se", "3a", 0, 0, 0.6824]], "relaxed_in": "r²SCAN+rVV10", "starting_structure": "a calculated one from the Alexandria database"}, "values": {"largest_longitudinal_e_C_per_m2": 0.21, "largest_longitudinal_d_pC_per_N": 4.9, "largest_shear_d_pC_per_N": 8.2, "size_of_hydrostatic_d_pC_per_N": 0.3, "largest_longitudinal_g_mV_m_per_N": 75.8, "largest_thickness_coupling_k2_percent": 1.0, "largest_shear_thickness_coupling_k2_percent": 2.1, "largest_clamped_film_e31f_C_per_m2": 0.18, "largest_harvesting_figure_GPa": 0.48, "e_C_per_m2": {"e15": 0.09, "e22": -0.13, "e31": 0.08, "e33": -0.21}, "d_pC_per_N": {"d15": 5.0, "d22": -3.0, "d31": 2.3, "d33": -4.9}, "elastic_constants_GPa": {"C11": 63.4, "C12": 31.0, "C13": 27.6, "C33": 69.0, "C44": 11.8, "C14": 5.5}}, "ground_state": {"method": "r²SCAN+rVV10", "program": "dft", "energy_above_hull_meV_per_atom": 26, "magnetic_order": "none"}, "notes_on_the_results": {"notes": ["The longitudinal e is largest in size along c, at −0.21 C/m². Of that, +0.48 comes from the electrons with the atoms held, and −0.69 from the atoms' shifts, to which the vibration at 249 cm⁻¹ (84% Mg and 12% Te, by kinetic energy) gives −0.64.", "A plate's most nearly longitudinal thickness vibration has a coupling k² of up to 1.0%, with the plate's normal along c. Along it, the static permittivity with the cell held is 7.1, and the stiffness against stretching is 69 GPa. A shear thickness vibration's k² is up to 2.1%, with the normal along (x, y, z) = (0.00, −0.58, 0.81). Its motion is along (x, y, z) = (0.00, 0.82, 0.57), with an e of 0.16 C/m² in size and a stiffness at zero field of 20.2 GPa. The static permittivity along that normal is 7.2.", "In a film that its substrate holds in the plane, the transverse coefficient e₃₁,f, which is the charge on its faces for a stretch in the plane, is up to 0.18 C/m² in size, with the film's normal along (x, y, z) = (0.00, −0.94, 0.34). With that normal, e₃₁,f is −0.18 C/m² for a stretch along (x, y, z) = (0.00, 0.34, 0.94), against −0.16 for one across that. Of the −0.18, +0.45 comes from the electrons with the atoms held, and −0.63 from the atoms' shifts, to which the vibration at 252 cm⁻¹ (84% Mg and 15% Te, by kinetic energy) gives −0.36. The harvesting figure e₃₁,f²/ε is up to 0.48 GPa, with the normal along (x, y, z) = (0.00, −0.94, 0.34), where the film's relative permittivity is 7.3.", "In size, the largest longitudinal d is 4.9 pC/N, along c. The largest voltage coefficient g of a plate with electrodes on its faces, which is d over the free crystal's permittivity, both along its normal, is 75.8 mV m/N, along c. The largest shear coefficient of any cut is 8.2 pC/N in size, with the field along (x, y, z) = (0.00, −0.57, 0.82), and the shear in a plane that contains the field. The hydrostatic coefficient, which is the polarisation that an equal pressure on all sides gives, is 0.3 pC/N in size. For a field along the polar axis, in whichever sense gives the larger result, the least of the three principal strain coefficients is −2.3 pC/N.", "The remaining notes are on the crystal's structure and ground state.", "Another structure of this formula, one from the Materials Project in space group P-4m2, lies 7 meV per atom below the crystal."]}, "run_times": {"this_property": ["r²SCAN+rVV10 finite-difference Γ-point phonons with their ground state (8 atoms, 100 k-points): 70 s on 16 vCPUs (AMD EPYC).", "r²SCAN DFPT permittivity and Born charges with their ground state (8 atoms, 100 k-points, further k-points of its own for the field's response): 26 s on 16 vCPUs (AMD EPYC).", "r²SCAN+rVV10 single point with Berry-phase polarisation (8 atoms, 6×6×6 k-mesh): 74 s on 4 vCPUs (AMD EPYC).", "r²SCAN+rVV10 single point with Berry-phase polarisation, 4 runs (8 atoms, 6×6×6 k-mesh): 42 to 48 s each on 16 vCPUs (AMD EPYC), summing to 3.0 min.", "Together these used 79 vCPU-minutes."]}}